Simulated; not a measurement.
{"formula": "NaCdPuCl6", "space_group": "P-31c", "property": "effective masses", "method": {"name": "r²SCAN+rVV10 without spin–orbit coupling or phonons, as the bare bands' conductivity masses, averaged over each edge's carriers at 300 K", "program": "The DFT code and BoltzTraP2 26.3.1"}, "notes": ["A carrier's mass is the harmonic mean over directions.", "The distance to the next band is the least at one k-point, among the states within 0.1 eV of the edge.", "The masses are averaged over magnetic domains.", "A density-of-states mass is that of one band with both spins which would hold as many carriers.", "The moments are held in their order, which a real crystal may have lost at 300 K. Another order, even of nearly the same energy, can halve or double a heavy mass.", "Values are capped at 50 mₑ. A heavier mass is only rough, and the interpolation's noise can make it far too light.", "In reality an actinide's 5f bands are much changed by spin–orbit coupling and by correlation, which are left out, so the figures for any edge that is made of them are only a rough guide.", "The remaining notes are on the crystal's structure and ground state.", "A partly filled 5f shell has several states in r²SCAN, and a calculation can end in one that is up to 0.1 eV per atom above the lowest, with another gap and another ranking of the magnetic orders.", "r²SCAN puts the filled 5f levels of plutonium too high and the empty ones too low, so the real gap may be much wider than r²SCAN's, as it was by 1.5 to 2 eV in our tests of three dioxides.", "With spin–orbit coupling a gap in r²SCAN+rVV10 is usually too narrow, so it needn't be nearer the real one than the gap without.", "r²SCAN+rVV10 can choose the wrong magnetic order, or give one to a crystal that really has none."], "caution": "Some of these results are doubtful; see the notes after them.", "structure": {"cell": {"a": 6.813, "c": 12.033}, "sites": [["Na", "2b", 0, 0, 0], ["Cd", "2c", "1/3", "2/3", 0.25], ["Pu", "2d", "2/3", "1/3", 0.25], ["Cl", "12i", 0.0111, 0.3512, 0.1265]], "relaxed_in": "r²SCAN+rVV10", "starting_structure": "a calculated one from the Alexandria database"}, "values": {"electron_mass_mₑ": "over 50", "electron_masses_by_direction_mₑ": {"in the ab plane": "over 50", "along c": "over 50"}, "electron_density_of_states_mass_mₑ": 25, "effective_density_of_conduction_states_at_300_K_per_cm3": 3.2e+21, "conduction_bottom_at": "M", "distance_to_the_next_conduction_band_of_its_spin_eV": 0.0, "distance_to_the_conduction_bottom_of_the_other_spin_eV": 1.5, "hole_mass_mₑ": "over 50", "hole_masses_by_direction_mₑ": {"in the ab plane": "over 50", "along c": "over 50"}, "hole_density_of_states_mass_mₑ": 26, "effective_density_of_valence_states_at_300_K_per_cm3": 3.3e+21, "valence_top_at": "L", "distance_to_the_next_valence_band_of_its_spin_eV": 0.0, "distance_to_the_valence_top_of_the_other_spin_eV": 2.36}, "ground_state": {"method": "r²SCAN+rVV10", "program": "dft", "energy_above_hull_meV_per_atom": 43, "magnetic_order": "ferromagnetic", "kind_of_order_is_decided_in_this_method": false}, "notes_on_the_results": {"notes": ["The conduction band comes within 0.02 eV of its bottom at L too.", "Electrons, whose edge lies at M: 250 mₑ in the ab plane and 880 along c, with a harmonic mean of 320. Their band comes within 0.02 eV of that edge at L, where the gap counts as direct. Their density-of-states mass, that of one band with both spins which would hold as many carriers as all their valleys do, is 25.3 mₑ. At the edge's own wavevector, the next band of its spin lies 0.01 eV higher. Among the states within 0.1 eV of the edge, that vertical distance falls to zero. The other spin's edge lies about 1.50 eV higher.", "Holes, whose edge lies at L: 1700 mₑ in the ab plane and 3200 along c, with a harmonic mean of 2000. Their density-of-states mass, that of one band with both spins which would hold as many carriers as all their valleys do, is 25.9 mₑ. At the edge's own wavevector, the next band of its spin lies 0.01 eV lower. Among the states within 0.1 eV of the edge, that vertical distance falls to zero. The other spin's edge lies about 2.36 eV lower.", "HSE06 puts the valence top at Γ, so the holes' masses may differ from these.", "The gap of these bands, 1.14 eV, is well under HSE06's, 3.68, so their edges may be other states than the real ones, or have other shapes.", "A check of the slopes at some points suggests that the interpolation makes the electrons about 12% too heavy.", "A check of the slopes at some points suggests that the interpolation makes the holes about 8% too heavy.", "The remaining notes are on the crystal's structure and ground state.", "The ground state's moments on plutonium are the spins alone, without the orbital moments that spin–orbit coupling brings. The real moments on plutonium, and their order, may be quite different, or they may vanish.", "The magnetic order is undecided, since the lowest states are too close to rank with confidence.", "A distortion to a lower symmetry strains the crystal by up to 0.6% and shifts atoms by up to 0.01 Å, which is averaged out in the structure that is given."], "on_the_method": {"known_error": "We have no test on magnets or on bands as narrow as its electrons' and holes', whose masses depend strongly on the functional, and whose real carriers often hop as small polarons."}}, "run_times": {"this_property": ["r²SCAN+rVV10 single point with band energies, 5 runs (18 atoms, 75 k-points, spin-polarised): from 1.7 min (bands at 32 k-points) to 4.1 min (bands at 320 k-points) on 16 vCPUs (Intel Xeon), summing to 14 min.", "BoltzTraP2, band interpolation and Boltzmann transport (18 atoms, 10 bands, 34 irreducible k-points): 3 s on 4 vCPUs (AMD EPYC).", "Together these used 3.7 vCPU-hours."]}}